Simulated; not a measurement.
{"formula": "Ba4AuAsO", "space_group": "Cmcm", "property": "relaxed structure and formation energy", "method": {"name": "r²SCAN+rVV10", "program": "dft"}, "notes": ["A learned potential took the relaxation's first steps, and DFT finished it. No distortion of lower symmetry was looked for, except any that an order of spins or orbitals brings, so the crystal may be unstable against one.", "The values with spin–orbit coupling rest on a further run, with no atom moved and the spins started along c. All the others leave it out.", "The hull is built from a list of measured and predicted phases of these elements, in the same method. Most of those were relaxed by a learned potential and then loosely by DFT, which in a few left the potential's cell as it was.", "In our tests the cohesive energies of 22 transition metals missed by 0.4 eV per atom on average, and a compound carries its elements' errors in proportion.", "The states at the Fermi level are averaged over about 0.1 eV.", "A label such as Ba1 counts that element's sites, in the structure's order.", "The formation energy is relative to bcc Ba, fcc Au, grey As and O₂ molecules.", "Our list of phases has no other structure of this formula, so none was compared.", "r²SCAN+rVV10 can give a metal moments that are too large, or that the real one lacks, and can choose the wrong order."], "values": {"formation_energy_eV_per_atom": -1.478, "energy_above_hull_meV_per_atom": 54, "cohesive_energy_eV_per_atom": 4.14, "band_gap_eV": 0.0, "states_at_fermi_level_per_eV_per_atom": 0.32, "unenhanced_sommerfeld_coefficient_mJ_per_K2_per_mol_of_atoms": 0.75, "density_g_per_cm3": 6.11, "volume_Å3_per_atom": 32.51, "magnetic_order": "antiferromagnetic", "kind_of_order_is_decided_in_this_method": true, "net_moment_μB_per_formula_unit": 0.0, "formation_energy_with_spin_orbit_eV_per_atom": -1.482, "band_gap_with_spin_orbit_eV": 0.0, "states_at_fermi_level_with_spin_orbit_per_eV_per_atom": 0.37, "dimensions_of_bonding": 3, "is_polar": false, "nearest_neighbours_Å": {"Ba–O": 2.62, "Ba–Au": 3.17, "Ba–As": 3.21}, "neighbours": {"Ba1": "1 O at 2.98 Å, 3 As (1 at 3.21 and 2 at 3.79 Å) and 2 Au at 3.78 Å", "Ba2": "1 O at 2.83 Å, 3 Au (1 at 3.17 and 2 at 3.77 Å) and 2 As at 3.79 Å", "Ba3": "2 O at 2.62 Å (180° apart), 2 As at 3.39 Å and 2 Au at 3.43 Å", "Au": "9 Ba at 3.17 to 3.78 Å", "As": "9 Ba (1 at 3.21, 4 at 3.39 and 4 at 3.79 Å)", "O": "6 Ba (4 at 2.62, 1 at 2.83 and 1 at 2.98 Å) [OBa₆ octahedron, uneven bonds]"}, "shortest_distances_of_other_pairs_Å": {"Ba–Ba": 3.71}, "lowest_mixture_of_other_formulas": [{"formula": "Ba4As2O", "space_group": "I4mm", "share_of_atoms": 0.5, "formation_energy_eV_per_atom": -1.807, "structure_is_by_analogy": true}, {"formula": "Ba3Au2", "space_group": "R-3", "share_of_atoms": 0.357, "formation_energy_eV_per_atom": -0.629, "structure_is_from": "the Materials Project"}, {"formula": "BaO", "space_group": "Fm-3m", "share_of_atoms": 0.143, "formation_energy_eV_per_atom": -2.831, "structure_is_from": "the Materials Project"}], "energy_above_that_mixture_meV_per_atom": 54}, "structure": {"cell": {"a": 7.421, "b": 16.545, "c": 7.414}, "sites": [["Ba", "4c", 0, 0.0734, 0.25], ["Ba", "4c", 0, 0.4246, 0.25], ["Ba", "8d", 0.25, 0.25, 0], ["Au", "4c", 0, 0.6159, 0.25], ["As", "4c", 0, 0.8794, 0.25], ["O", "4c", 0, 0.2535, 0.25]], "relaxed_in": "r²SCAN+rVV10", "before_relaxation": {"source": "a calculated one from the Alexandria database", "space_group": "Cmcm", "cell": {"a": 7.6, "b": 16.977, "c": 7.476}, "sites": [["Ba", "4c", 0, 0.0693, 0.25], ["Ba", "4c", 0, 0.4232, 0.25], ["Ba", "8d", 0.25, 0.25, 0], ["Au", "4c", 0, 0.6173, 0.25], ["As", "4c", 0, 0.879, 0.25], ["O", "4c", 0, 0.2614, 0.25]]}}, "notes_on_the_results": {"notes": ["Through its 3 As and 1 O, Ba1 shares edges with 6 Ba, and corners with 17 Ba (Ba–As/O–Ba 79 to 180°). Through its 2 As and 1 O, Ba2 shares edges with 4 Ba, and corners with 13 Ba (Ba–As/O–Ba 79 to 180°). Through its 2 As and 2 O, Ba3 shares edges with 8 Ba, and corners with 10 Ba (Ba–As/O–Ba 102 to 177°). That count leaves out Au."], "on_the_method": {"known_error": "On compounds with a large volume per atom in our tests, it missed measured formation enthalpies by 0.06 eV per atom and volumes by 1.7% on average. Its competing phases and elements may have used any of our builds. Put on one zero, their energies agreed within 0.13 meV per atom in nine of ten, but about one magnetic run in fifty ended in another state."}}, "run_times": {"relaxation_and_ground_state": ["The learned potential PET-MAD, first guess at the structure, which DFT may not use (14 atoms): 10 s on 4 vCPUs (Intel Xeon).", "r²SCAN+rVV10 single point, 2 runs (14 atoms): 15 s (24 k-points, spin-polarised) and 21 s (90 k-points, light settings) on 4 vCPUs.", "r²SCAN+rVV10 single point, 14 runs: from 8 s (14 atoms, 90 k-points, spin-polarised, light settings) to 56 s (28 atoms, 120 k-points, spin-polarised) on 16 vCPUs, summing to 6.2 min.", "r²SCAN+rVV10 relaxation, 3 runs (6 steps): from 16 s (14 atoms, 90 k-points) to 41 s (14 atoms, 90 k-points, spin-polarised) on 16 vCPUs (AMD EPYC), summing to 92 s.", "r²SCAN+rVV10 single point with band energies (28 atoms, 120 k-points, bands at 100 k-points, spin-polarised): 2.4 min on 16 vCPUs (AMD EPYC).", "r²SCAN+rVV10 single point with density of states (28 atoms, 24 k-points, 192-point k-mesh for the density of states, spin-polarised): 73 s on 16 vCPUs (AMD EPYC).", "r²SCAN+rVV10+SOC single point with density of states (28 atoms, 24 k-points, 192-point k-mesh for the density of states): 3.6 min on 16 vCPUs (AMD EPYC).", "Together these used 4.0 vCPU-hours."]}}